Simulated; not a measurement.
{"formula": "BaCeN2", "space_group": "P6_3/mmc", "property": "band gap", "method": {"name": "HSE06, without phonons or spin–orbit coupling, but for the values that name the coupling", "program": "dft", "known_error": "In our three tests on gaps that end in an empty f level, HSE06 without spin–orbit coupling lay 0 to 1.1 eV above the measured optical gap."}, "caution": "The crystal's structure or ground state is in some doubt; see the notes after the results.", "values": {"band_gap_eV": 1.51, "gap_type": "indirect", "valence_top_at": "K", "conduction_bottom_at": "M", "least_direct_gap_eV": 1.71, "least_direct_gap_at": "M", "band_gap_with_spin_orbit_eV": 1.5}, "structure": {"cell": {"a": 3.669, "c": 12.651}, "sites": [["Ba", "2c", "1/3", "2/3", 0.25], ["Ce", "2a", 0, 0, 0], ["N", "4f", "1/3", "2/3", 0.5967]], "relaxed_in": "r²SCAN", "starting_structure": "a calculated one from the Materials Project"}, "ground_state": {"method": "r²SCAN", "program": "dft", "energy_above_hull_meV_per_atom": 0, "band_gap_eV": 0.95, "magnetic_order": "none"}, "notes_on_the_results": {"notes": ["The gap with spin–orbit coupling is HSE06's, less the 0.01 eV that the coupling takes from the gap in r²SCAN on this structure.", "The remaining notes are on the crystal's structure and ground state.", "Learned potentials relaxed some other structures of this formula and put them higher, and DFT didn't calculate them, so one may still be lower."]}, "run_times": {"this_property": ["HSE06 single point with band energies (8 atoms, 192 k-points, bands at 5 k-points): 53 s on 16 vCPUs (AMD EPYC).", "r²SCAN+SOC single point with band energies (8 atoms, 192 k-points, with a search for the band edges over many further k-points): 29 s on 16 vCPUs (AMD EPYC).", "Together these used 22 vCPU-minutes.", "Of these, the runs added for a study of the band edges with spin–orbit coupling (methods run: r²SCAN+SOC) used 7.7 vCPU-minutes.", "A calculation may also rest on runs that weren't added for it."]}}